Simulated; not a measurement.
{"formula": "MnInF3", "space_group": "P-1", "property": "dielectric response", "method": {"name": "r²SCAN+U+rVV10 (U = 1.7 eV on Mn) finite displacements for the vibrations and the Born charges, by forces and Berry phases, and HSE06 perturbation theory for the electronic permittivity, at 0 K, in its magnetic order", "program": "dft", "known_error": "In our tests of this method on magnetic insulators in which HSE06 gave a value, most of them with a U, the electronic permittivity was typically 5% from the measured one (12 crystals, whose mean errors reached 10%), and the static one typically 7% (15, many measured at room temperature, whose mean errors reached 21%)."}, "notes": ["Perturbation theory here doesn't take r²SCAN with spin, so the electronic permittivity is HSE06's, on the same structure.", "The indices and the reflectance, at normal incidence, hold well below the gap and above the vibrations, and the polarisability is by Clausius and Mossotti's relation. A single permittivity is a mean over directions, and the single index and the reflectance follow from the mean electronic permittivity. The principal indices are listed lowest first, and the birefringence is their spread.", "Tensors have x along a and y in the plane of a and b, and a Born tensor is that of the atom at its site's listed position, with a row for each direction of the field. An element's sites are numbered in the structure's order.", "The listed frequencies are harmonic, at Γ and transverse, with each degenerate set given once. Stability away from Γ wasn't calculated.", "The remaining notes are on the crystal's structure and ground state.", "In our tests on five chlorides and bromides, the gap in r²SCAN with a U was up to 1.5 eV too narrow. We have tested no fluoride, whose gap may be several eV too narrow.", "r²SCAN+U+rVV10 can choose the wrong magnetic order, or give one to a crystal that really has none."], "caution": "The crystal's structure or ground state is in some doubt; see the notes after the results.", "structure": {"cell": {"a": 4.272, "b": 5.878, "c": 6.909, "alpha": 98.72, "beta": 92.99, "gamma": 109.55}, "sites": [["Mn", "2i", 0.1203, 0.2687, 0.4209], ["In", "2i", 0.3852, 0.7628, 0.1047], ["F", "2i", 0.0489, 0.893, 0.3295], ["F", "2i", 0.0711, 0.3636, 0.146], ["F", "2i", 0.3416, 0.6496, 0.554]], "relaxed_in": "r²SCAN+U+rVV10 (U = 1.7 eV on Mn)", "starting_structure": "a calculated one from the Alexandria database"}, "values": {"static_permittivity": 13.3, "electronic_permittivity": 3.86, "ionic_permittivity": 9.45, "refractive_index": 1.96, "principal_refractive_indices": [1.775, 1.806, 2.272], "birefringence": 0.497, "reflectance_below_the_gap": 0.106, "electronic_polarisability_Å3_per_formula_unit": 9.35, "static_permittivity_tensor": [[13.3, 1.7, -0.3], [1.7, 14.0, -0.3], [-0.3, -0.3, 12.5]], "electronic_permittivity_tensor": [[3.27, -0.35, 0.01], [-0.35, 5.03, -0.35], [0.01, -0.35, 3.27]], "born_charges_e": [{"site": "Mn", "mean": 2.59, "tensor": [[2.35, -0.08, 0.04], [-0.04, 2.62, -0.36], [-0.01, -0.09, 2.79]]}, {"site": "In", "mean": 1.81, "tensor": [[2.13, 0.32, -0.09], [0.58, 1.87, 0.37], [-0.18, 0, 1.43]]}, {"site": "F1", "mean": -1.38, "tensor": [[-1.62, 0.06, 0.44], [0.28, -0.88, -0.01], [0.4, -0.15, -1.64]]}, {"site": "F2", "mean": -1.66, "tensor": [[-1.28, -0.3, -0.35], [-0.77, -2.33, -0.04], [-0.23, 0.37, -1.35]]}, {"site": "F3", "mean": -1.36, "tensor": [[-1.58, 0.01, -0.04], [-0.05, -1.29, 0.04], [0.02, -0.12, -1.23]]}], "infrared_active_frequencies_cm-1": [64, 88, 93, 148, 161, 183, 202, 233, 284, 298, 326, 358], "permittivity_that_each_adds": [0.06, 1.2, 1.18, 0.92, 2.24, 1.66, 0.14, 0.32, 0.88, 0.37, 0.43, 0.05], "other_optical_frequencies_cm-1": [59, 71, 80, 107, 121, 142, 159, 164, 212, 237, 247, 303, 344, 365, 376], "highest_polar_longitudinal_frequency_cm-1": 421}, "ground_state": {"method": "r²SCAN+U+rVV10", "program": "dft", "energy_above_hull_meV_per_atom": 88, "magnetic_order": "antiferromagnetic"}, "notes_on_the_results": {"notes": ["Of the 9.45 that the ions add to the mean permittivity, 2.24 comes from the vibration at 161 cm⁻¹ (kinetic energy 78% F and 13% Mn), 1.66 from that at 183 cm⁻¹ (86% F) and 1.20 from that at 88 cm⁻¹ (44% F, 37% In and 19% Mn). The polar vibrations' mean frequency, weighted by what each adds and taken over inverse squares, is 137 cm⁻¹.", "The lowest optical vibration's kinetic energy is 82% In and 14% F, and the highest one's 93% F.", "The structure's symmetry forbids piezoelectricity.", "For comparison, the crystal was relaxed again and calculated wholly in PBEsol, with a U of 3.9 eV on Mn, without dispersion forces. Its volume there is 4.4% larger. Its gap on the k-mesh is then 1.71 eV. That gives a mean electronic permittivity of 3.86 and a static one of 15.4, with the lowest vibration at 38 cm⁻¹. That relaxation, and any run in PBEsol with phonons or Berry phases, count in this record's times, but not in its values.", "The remaining notes are on the crystal's structure and ground state.", "The crystal's relaxation began in space group C2/m with 10 atoms in the primitive cell, and didn't keep that symmetry.", "Another structure of this formula, one from the Materials Project in space group R3m, lies 33 meV per atom below the crystal."]}, "run_times": {"this_property": ["r²SCAN+U+rVV10 finite-difference Γ-point phonons with their ground state (20 atoms, 60 k-points, spin-polarised): 6.3 min on 16 vCPUs (AMD EPYC).", "r²SCAN+U+rVV10 single point with Berry-phase polarisation, 31 runs (20 atoms, 80 k-points, spin-polarised): 14 to 43 s each on 16 vCPUs (AMD EPYC), summing to 15 min.", "HSE06 single point (20 atoms, 18 k-points, spin-polarised): 37 s on 16 vCPUs (AMD EPYC).", "HSE06 DFPT permittivity and Born charges with their ground state (20 atoms, 18 k-points, further k-points of its own for the field's response, spin-polarised): 21 min on 32 vCPUs (Intel Xeon).", "PBEsol+U single point (20 atoms, 36 k-points, spin-polarised): 17 s on 4 vCPUs (AMD EPYC).", "PBEsol+U single point (20 atoms, 144 k-points, spin-polarised): 18 s on 16 vCPUs (AMD EPYC).", "PBEsol+U relaxation (20 atoms, 36 k-points, spin-polarised, 8 steps): 15 s on 16 vCPUs (AMD EPYC).", "PBEsol+U single point with band energies, 2 runs (20 atoms, 144 k-points, spin-polarised): 22 s (bands at 31 k-points) and 40 s (bands at 146 k-points) on 16 vCPUs (AMD EPYC).", "PBEsol+U DFPT Γ-point phonons, permittivity and Born charges with their ground state (20 atoms, 60 k-points, further k-points of its own for the field's response, spin-polarised): 2.5 min on 16 vCPUs (AMD EPYC).", "PBEsol+U DFPT Γ-point phonons with their ground state (20 atoms, 200 k-points, spin-polarised): 7.2 min on 16 vCPUs (AMD EPYC).", "Together these used 20 vCPU-hours."]}}